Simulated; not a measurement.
{"formula": "K2(H6TeO6)(SeO4)", "space_group": "C2/c", "property": "elastic stiffness", "method": {"name": "r²SCAN, from the stresses under strains of about 1% with the atoms relaxed, at 0 K", "program": "dft", "known_error": "In our tests of r²SCAN on semiconductors and insulators without moments, the bulk modulus was typically 6% from the measured one (167 crystals), and the shear modulus 4%, mostly too high (57)."}, "notes": ["The constants are the independent ones, in Voigt's notation, with x along a and y in the plane of a and b.", "The first three moduli are a polycrystal's, as Hill's means of Reuss's and Voigt's bounds, and they give the sound speeds and the Debye temperature. The hydrostatic bulk modulus is a single crystal's, in the limit of zero pressure. The minimum conductivity is Cahill's estimate of what vibrations alone would carry in the same solid fully disordered, at high temperature, and isn't the crystal's.", "An elastically stable crystal can still have unstable vibrations.", "The values leave out spin–orbit coupling.", "The remaining notes are on the crystal's structure and ground state.", "The gap in r²SCAN is typically 20 to 30% too narrow, by our tests."], "caution": "Some of these results are doubtful; see the notes after them.", "structure": {"cell": {"a": 11.575, "b": 6.424, "c": 13.758, "beta": 106}, "sites": [["K", "8f", 0.1512, 0.196, 0.6395], ["H", "8f", 0.0952, 0.4823, 0.4326], ["H", "8f", 0.1059, 0.0152, 0.8926], ["H", "8f", 0.1616, 0.3007, 0.1399], ["Te", "4c", 0.25, 0.25, 0], ["Se", "4e", 0, 0.2876, 0.25], ["O", "8f", 0.034, 0.4342, 0.1629], ["O", "8f", 0.0982, 0.1114, 0.9473], ["O", "8f", 0.1175, 0.1405, 0.3], ["O", "8f", 0.1713, 0.4834, 0.4873], ["O", "8f", 0.2325, 0.2207, 0.1352]], "relaxed_in": "r²SCAN", "starting_structure": "a measured one from the Crystallography Open Database"}, "values": {"bulk_modulus_GPa": 26.5, "shear_modulus_GPa": 11.3, "young_modulus_GPa": 29.7, "poisson_ratio": 0.31, "elastically_stable": true, "elastic_constants_GPa": {"C11": 52.5, "C12": 14.7, "C13": 22.4, "C22": 41.5, "C23": 20.5, "C33": 33.8, "C44": 19.1, "C55": 20.5, "C66": 6.2, "C15": -3.2, "C25": 6.9, "C35": 4.2, "C46": 5.8}, "density_g_per_cm3": 3.04, "hydrostatic_bulk_modulus_GPa": 25.9, "bulk_modulus_bounds_GPa": [25.9, 27.0], "shear_modulus_bounds_GPa": [8.8, 13.8], "universal_anisotropy_index": 2.9, "bulk_over_shear_modulus": 2.34, "young_moduli_along_x_y_z_GPa": [35.7, 28.0, 18.5], "linear_compressibilities_along_x_y_z_per_TPa": [7.4, 14.3, 16.9], "longitudinal_sound_speed_km_per_s": 3.69, "transverse_sound_speed_km_per_s": 1.93, "mean_sound_speed_km_per_s": 2.16, "debye_temperature_K": 278, "minimum_lattice_thermal_conductivity_W_per_m_K": 0.79}, "ground_state": {"method": "r²SCAN", "program": "dft", "energy_above_hull_meV_per_atom": 0, "magnetic_order": "none"}, "notes_on_the_results": {"notes": ["The crystal is so anisotropic that its polycrystal's shear modulus, and what follows from that, is only a rough guide."]}, "run_times": {"this_property": ["r²SCAN relaxation in a fixed cell for the elastic constants, 9 runs (40 atoms, 50 k-points): from 11 s (3 steps) to 97 s (6 steps) on 16 vCPUs, summing to 6.8 min."]}}